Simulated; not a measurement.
{"material": "amorphous TiO₂", "defect": "S in place of Ti", "method": "These results are calculated by density functional theory, in the hybrid HSE06 unless a key names another functional. The film is modelled by 6 periodic cells, with no surface, which were chosen from 8 for a low energy and a wide gap. First the learned potential PET-MAD-S 1.6 quenched them from the melt at about 50 K/ps, with springs to keep hot anions from pairing. r²SCAN then aged each by keeping whichever of over 100 local disturbances lowered it, and r²SCAN+rVV10 relaxed it to zero stress. Plain r²SCAN then relaxed its atoms once more. Each site is a random Ti atom of a cell. The film only relaxes about the defect, and isn't melted or annealed with it, so an impurity that was there during growth may be bonded otherwise. Our plane-wave PAW DFT code relaxed each charge at fixed volume and spin, first in r²SCAN (500 eV) from distorted starts and from the neighbouring charges' structures, and then in HSE06 (450 eV) from the best of those, at Γ. Spin–orbit coupling and zero-point motion are left out. Charged cells have Kumagai and Oba's correction, and vertical levels that of Gake et al., both in our own code, with the film's dielectric constants from perturbation theory in r²SCAN, at Γ in one to three of its cells.", "known_error": "In our tests, mostly on vacancies, H and main-group guests in oxides and nitrides, a site's thermodynamic level in HSE06 moved by 0.05 eV in VASP at the same structures (root mean square), by 0.2 in a cell four times as large, and by 0.2 with 60% more starts, which moved a mean of six sites by 0.1. Most hardly moved, and a few by 1 eV or more. Those starts moved HSE06's vertical levels by 0.4 eV, and formation energies in both HSE06 and r²SCAN by 0.2, apart from two sites in Si₃N₄. Where we compared them, HSE06's gaps of such cells lay from about 1.5 eV under measured ones (SiO₂ and AlN) to about 1 over (Nb₂O₅), so whether a level near an edge is in a real film's gap isn't settled.", "check_against_measurements": "In HSE06, eleven vertical levels in amorphous oxides were 0.9 eV from measured absorption, photoemission and detrapping energies (root mean square), which misses our bar of 0.6, though an absorption also has the attraction that these leave out. The error in a change was 1.2 eV, against 2.1 for predicting none. HSE06's thermodynamic levels in two silicate glasses failed against redox potentials in melts: under 80% of pairs were in order, and changes were worse than predicting none. A melt compensates each charge and these cells don't, and the errors follow the defect's charge, by about 1 eV for each unit.", "definitions": "A level is the Fermi level at which two relaxed charges are equal in energy, whatever barrier lies between them. A vertical level keeps the atoms of its first charge, and has no attraction between electron and hole. Each method's edges are its own highest filled and lowest empty levels of the same cell with nothing added. They can be tail states, and they and the film's own traps can lie on the miscoordinated atoms that a fast quench leaves. U is the level at which a charge gains an electron less that at which it loses one. It is given only at sites where every carrier is on or beside the defect, and the spin on the S changes in both steps with no bond between anions made or broken, so its mean needn't be the difference of the mean levels. A carrier counts as spread if under about half of it lies in a sphere of 15 atoms' volume. So small a cell can't hold a shallow, hydrogen-like state. A state with no unpaired electron is spin-restricted. Each method has its own state of each charge, which is the lowest that it found, except that one with a spread carrier has to be 0.7 eV lower to count, and one with a carrier trapped elsewhere 0.5 eV. Charges that weren't tried can be lower, as the film itself can trap further carriers. A bond is any contact within 0.45 Å of the covalent radii's sum that no third atom bridges at over 80°. Formation energies have the Fermi level at the method's own valence edge, and exchange atoms with orthorhombic S₈ and ω-Ti. They leave out what the glass itself gained, where undoing the defect shows a gain. If the S held all the change, its formal valence would be the charge plus 4.", "charges_tried": ["+2", "+1", "0", "−1"], "sites": 6, "levels": [{"charges": "+2/+1", "above_valence_edge_in_hse06_ev": {"mean": 3.35, "standard_deviation": 0.09, "sites": 6}, "below_conduction_edge_in_hse06_ev": {"mean": 0.89, "standard_deviation": 0.1, "sites": 6}, "above_valence_edge_by_site_in_hse06_ev": [3.3, 3.45, 3.42, 3.25, 3.26, 3.43], "above_valence_edge_in_r2scan_ev": {"mean": 2.82, "standard_deviation": 0.09, "sites": 6}, "notes_on_hse06": ["At all 6 sites a carrier lies mainly on the film's atoms beyond the defect's first neighbours at charge +1, in a trap that the film has anyway or that the defect made."]}, {"charges": "+1/0", "above_valence_edge_in_hse06_ev": {"mean": 2.78, "standard_deviation": 0.28, "sites": 6}, "below_conduction_edge_in_hse06_ev": {"mean": 1.46, "standard_deviation": 0.29, "sites": 6}, "above_valence_edge_by_site_in_hse06_ev": [2.39, 2.82, 2.77, 3.22, 2.88, 2.6], "above_valence_edge_in_r2scan_ev": {"mean": 1.62, "standard_deviation": 0.32, "sites": 6}, "notes_on_hse06": ["At all 6 sites a carrier lies mainly on the film's atoms beyond the defect's first neighbours at charge +1, in a trap that the film has anyway or that the defect made."]}, {"charges": "0/−1", "above_valence_edge_in_hse06_ev": {"mean": 3.65, "standard_deviation": 0.17, "sites": 6}, "below_conduction_edge_in_hse06_ev": {"mean": 0.59, "standard_deviation": 0.18, "sites": 6}, "above_valence_edge_by_site_in_hse06_ev": [3.51, 3.62, 3.63, 3.87, 3.84, 3.43], "above_valence_edge_where_all_carriers_are_on_or_beside_the_defect_in_hse06_ev": {"mean": 3.85, "standard_deviation": 0.02, "sites": 2}, "above_valence_edge_in_r2scan_ev": {"mean": 3.0, "standard_deviation": 0.13, "sites": 6}, "notes_on_hse06": ["At 4 of the 6 sites a carrier lies mainly on the film's atoms beyond the defect's first neighbours at charge −1, in a trap that the film has anyway or that the defect made."]}, {"charges": "+2/0", "above_valence_edge_in_hse06_ev": {"mean": 3.07, "standard_deviation": 0.13, "sites": 6}, "below_conduction_edge_in_hse06_ev": {"mean": 1.17, "standard_deviation": 0.14, "sites": 6}, "above_valence_edge_by_site_in_hse06_ev": [2.85, 3.14, 3.09, 3.24, 3.07, 3.02], "above_valence_edge_in_r2scan_ev": {"mean": 2.22, "standard_deviation": 0.13, "sites": 6}}], "vertical_levels": [{"from_charge": "0", "to_charge": "+1", "above_valence_edge_in_hse06_ev": {"mean": 0.26, "standard_deviation": 0.23, "sites": 6}, "below_conduction_edge_in_hse06_ev": {"mean": 3.98, "standard_deviation": 0.21, "sites": 6}, "above_valence_edge_by_site_in_hse06_ev": [0.63, 0.11, 0.44, 0.23, 0.04, 0.09]}, {"from_charge": "−1", "to_charge": "0", "above_valence_edge_in_hse06_ev": {"mean": 1.35, "standard_deviation": 0.0, "sites": 2}, "below_conduction_edge_in_hse06_ev": {"mean": 2.88, "standard_deviation": 0.01, "sites": 2}, "above_valence_edge_by_site_in_hse06_ev": [null, null, null, 1.35, 1.35, null], "notes_on_hse06": ["At 4 of the 6 sites there is no value, as a carrier lay away from the defect, the orbital nearest the gap wasn't the defect's, the changed state wasn't found on it, or a calculation failed. The mean leaves such sites out."]}], "states_in_hse06": [{"charge": "+2", "sites_where_it_is_the_lowest_of_the_charges_tried_somewhere_in_the_gap": 6, "sites_by_unpaired_electrons": {"0": 6}, "bonds_of_the_added_S": {"O": {"mean_number": 4.0, "mean_length_angstrom": 1.47}}, "formation_energy_in_r2scan_ev": {"mean": 2.58, "standard_deviation": 0.77, "sites": 6}}, {"charge": "+1", "sites_by_where_its_carriers_lie": {"some trapped elsewhere in the film": 6}, "sites_where_it_is_the_lowest_of_the_charges_tried_somewhere_in_the_gap": 0, "sites_by_unpaired_electrons": {"1": 6}, "sites_by_element_with_most_spin": {"Ti": 6}, "spin_on_the_added_S_where_the_state_has_unpaired_electrons": {"mean": 0.0, "standard_deviation": 0.0, "sites": 6}, "bonds_of_the_added_S": {"O": {"mean_number": 4.0, "mean_length_angstrom": 1.47}}, "formation_energy_in_r2scan_ev": {"mean": 5.4, "standard_deviation": 0.82, "sites": 6}}, {"charge": "0", "sites_by_where_its_carriers_lie": {"on or beside the defect": 6}, "sites_where_it_is_the_lowest_of_the_charges_tried_somewhere_in_the_gap": 6, "sites_by_unpaired_electrons": {"0": 6}, "bonds_of_the_added_S": {"O": {"mean_number": 3.0, "mean_length_angstrom": 1.54}}, "formation_energy_in_r2scan_ev": {"mean": 7.03, "standard_deviation": 0.63, "sites": 6}}, {"charge": "−1", "sites_by_where_its_carriers_lie": {"some trapped elsewhere in the film": 4, "on or beside the defect": 2}, "sites_where_it_is_the_lowest_of_the_charges_tried_somewhere_in_the_gap": 6, "sites_by_unpaired_electrons": {"1": 6}, "sites_by_element_with_most_spin": {"Ti": 4, "S": 2}, "the_guests_spin_and_bonds_are_of": "the 2 of these sites with no carrier elsewhere", "spin_on_the_added_S_where_the_state_has_unpaired_electrons": {"mean": 0.54, "standard_deviation": 0.0, "sites": 2}, "bonds_of_the_added_S": {"O": {"mean_number": 2.0, "mean_length_angstrom": 1.51}}, "formation_energy_in_r2scan_ev": {"mean": 10.03, "standard_deviation": 0.66, "sites": 6}}], "film": {"cells": 6, "atoms_in_a_cell": {"O": 72, "Ti": 36}, "atoms_of_all_its_cells_by_number_of_bonds_in_r2scan": {"O": {"2": 92, "3": 292, "4": 48}, "Ti": {"4": 3, "5": 57, "6": 137, "7": 19}}, "density_in_r2scan_rvv10_g_per_cm3": 3.85, "static_dielectric_constant_in_r2scan": 33.0, "electronic_dielectric_constant_in_r2scan": 5.6, "gap_in_hse06_ev": 4.24, "gap_in_r2scan_ev": 2.98, "cells_found_to_trap_one_hole_stably_with_nothing_added_in_hse06": "6 of 6", "level_of_that_hole_above_valence_edge_in_hse06_ev": {"mean": 1.12, "standard_deviation": 0.08, "sites": 6}, "cells_found_to_trap_one_electron_stably_with_nothing_added_in_hse06": "6 of 6", "level_of_that_electron_above_valence_edge_in_hse06_ev": {"mean": 3.54, "standard_deviation": 0.08, "sites": 6}}, "run_times": ["a batch of r²SCAN relaxations in our DFT code, 168 runs (108 atoms): 12 to 925 s each on 16 vCPUs (AMD EPYC, Intel Xeon).", "a batch of HSE06 relaxations in our DFT code, 46 runs (108 atoms): 35 to 749 s each on 16 vCPUs (AMD EPYC).", "a batch of HSE06 single points in our DFT code, 6 runs (108 atoms): 79 to 138 s each on 16 vCPUs (AMD EPYC)."]}